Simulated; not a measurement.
{"formula": "Sc2Se2S", "space_group": "C2/m", "property": "lattice thermal conductivity", "of": {"temperature_K": 600}, "method": {"name": "the phonons' Boltzmann equation with three-phonon, four-phonon and isotope scattering, and wave-like tunnelling between branches, on forces from r²SCAN", "program": "The DFT code, phono3py 4.13 and FourPhonon 1.3, with our own scripts for the force constants", "known_error": "In our test of r²SCAN near 300 K on 44 crystals that are bonded in three dimensions, it lay typically 13% above single crystals' measured values and 50% above polycrystals', and one in ten was off by a factor of 2."}, "notes": ["Se and S are ordered here on sites with like surroundings, over which a real sample may mix them at random. The conductivity is the ordered model's. Scattering by disorder is left out, so the disordered alloy's may be several times lower, above all where it mixes unlike masses.", "The conductivity is a mean over directions, for the perfect lattice as it is at 0 K, whether or not that survives to this temperature.", "The force constants were fitted to the forces in 142 randomly displaced supercells, with Born charges found by perturbation theory with r²SCAN.", "The strongest bonds set the cubic forces' share, which says little of a loosely held atom.", "The carriers' medians are weighted by the heat that each mode carries, and that of the free path needn't be the product of the other two. These medians follow whichever modes still carry the heat, so more scattering can raise them.", "Branches are counted from the lowest at each wavevector.", "The phonons' mesh has 990 wavevectors, and a listed mode's share of the heat is that of all its equivalent wavevectors together. The modes nearest Γ also stand for the longer waves that the mesh misses, so their shares, and those of the lowest frequencies, depend on the mesh.", "Tunnelling between branches is in the conductivity, and is left out of the shares of the heat and of the medians.", "The grains' walls are taken to scatter every phonon. The values by axis within one grain have the bulk crystal's tunnelling.", "An element's sites are numbered in the order in which the structure lists them.", "Wavevectors q are in the reciprocal axes of the conventional cell."], "structure": {"cell": {"a": 6.524, "b": 11.458, "c": 6.487, "beta": 107.19}, "sites": [["Sc", "2a", 0, 0, 0], ["Sc", "2d", 0, 0.5, 0.5], ["Sc", "4g", 0, 0.3376, 0], ["Se", "8j", 0.2422, 0.164, 0.252], ["S", "4i", 0.2746, 0, 0.7685]], "relaxed_in": "r²SCAN", "starting_structure": "a calculated one, made by putting other elements into a structure from the Materials Project or the Crystallography Open Database and relaxing it with the learned potential PET-OMat"}, "values": {"conductivity_W_per_m_K": 2.2, "conductivity_by_axis_W_per_m_K": {"a": 2.3, "b": 2.3, "c": 2.0}, "isotopically_pure_conductivity_W_per_m_K": 2.2, "conductivity_in_100_nm_grains_W_per_m_K": 1.8, "conductivity_by_axis_within_one_100_nm_grain_W_per_m_K": {"a": 1.8, "b": 1.9, "c": 1.5}, "frequency_below_which_heat_is_carried_in_100_nm_grains_cm-1": {"50%": 64, "90%": 167}, "percent_of_heat_by_the_lowest_three_branches_in_100_nm_grains": 74, "lattice_thermal_diffusivity_mm2_per_s": 1.3, "isochoric_heat_capacity_MJ_per_m3_K": 1.75, "heat_carriers": {"median_free_path_nm": 15, "median_speed_km_per_s": 2.6, "median_lifetime_ps": 5.7, "percent_of_heat_capacity_that_carries_half_the_heat": 1.2}, "frequency_below_which_heat_is_carried_cm-1": {"50%": 56, "90%": 146}, "percent_of_heat_by_frequency_cm-1": {"0 to 25": 15, "25 to 50": 29, "50 to 75": 27, "75 to 100": 11, "100 to 125": 5, "125 to 150": 4, "150 to 175": 3, "175 to 200": 1, "200 to 225": 1, "over 225": 5}, "percent_of_heat_by_branch": {"1": 28, "2": 25, "3": 26, "4": 3, "5": 2, "6": 3, "7 to 30": 14}, "modes_that_carry_the_most_heat": [{"branch": 3, "at": "q = (0, 0, 1/11)", "equivalent_wavevectors": 2, "frequency_cm-1": 24, "speed_km_per_s": 4.9, "lifetime_ps": 44, "percent_of_heat": 3.0}, {"branch": 2, "at": "q = (1/9, 0, −1/11)", "equivalent_wavevectors": 2, "frequency_cm-1": 19, "speed_km_per_s": 2.9, "lifetime_ps": 86, "percent_of_heat": 2.6}, {"branch": 1, "at": "q = (1/9, 0, −1/11)", "equivalent_wavevectors": 2, "frequency_cm-1": 19, "speed_km_per_s": 2.9, "lifetime_ps": 72, "percent_of_heat": 2.1}, {"branch": 3, "at": "q = (1/9, 0, 0)", "equivalent_wavevectors": 2, "frequency_cm-1": 30, "speed_km_per_s": 5.0, "lifetime_ps": 23, "percent_of_heat": 2.0}, {"branch": 3, "at": "q = (0, 1/5, 0)", "equivalent_wavevectors": 2, "frequency_cm-1": 31, "speed_km_per_s": 5.2, "lifetime_ps": 17, "percent_of_heat": 1.7}, {"branch": 1, "at": "q = (0, 1/5, 1/11)", "equivalent_wavevectors": 4, "frequency_cm-1": 23, "speed_km_per_s": 3.0, "lifetime_ps": 27, "percent_of_heat": 1.5}, {"branch": 3, "at": "q = (1/9, 1/5, −1/11)", "equivalent_wavevectors": 4, "frequency_cm-1": 43, "speed_km_per_s": 4.7, "lifetime_ps": 10, "percent_of_heat": 1.4}, {"branch": 2, "at": "q = (0, 1/5, 1/11)", "equivalent_wavevectors": 4, "frequency_cm-1": 24, "speed_km_per_s": 3.1, "lifetime_ps": 19, "percent_of_heat": 1.1}], "heat_capacity_weighted_anharmonic_linewidth_percent_of_frequency": 3.6, "cubic_forces_at_classical_thermal_displacements_percent_of_harmonic": 25, "four_phonon_percent_of_heat_carrying_phonons_scattering": 8, "tunnelling_percent_of_conductivity": 13}, "ground_state": {"method": "r²SCAN", "program": "dft", "energy_above_hull_meV_per_atom": 8, "magnetic_order": "none"}, "notes_on_the_results": {"notes": ["The conductivity would be 9% higher without four-phonon scattering, and unchanged in the relaxation-time approximation.", "Our own correction for the longest sound waves, which phono3py's mesh samples poorly, gives 9% of the conductivity.", "Tunnelling isn't calculated again for the mean values without four-phonon scattering, with one isotope of each element and in grains, but is held at 0.29 W/(m K).", "By the fitted force constants, the lowest optical mode at Γ is 102 cm⁻¹, with 49% of its kinetic energy on Sc (29% on Sc1 and 18% on Sc3) and 45% on Se; and the lowest mode of the waves that double the cell, at q = (0, 0, 1/2), is 55 cm⁻¹, moving the atoms mostly along a, with 64% of its kinetic energy on Se and 28% on Sc (22% on Sc3).", "A separate calculation of its harmonic spectrum, by frozen waves, found no imaginary mode at its own wavevectors.", "The remaining notes are on the crystal's structure and ground state.", "At its size, the gap in r²SCAN is typically 20 to 40% too narrow, by our tests, and can be under half the real one."]}, "run_times": {"this_property": ["Drawing of randomly displaced supercells: 2 s on 4 vCPUs (Intel Xeon).", "r²SCAN single point, 108 runs: from 10 s (40 atoms, 2×2×2 k-mesh) to 27 s (50 atoms, 12 k-points) on 16 vCPUs (AMD EPYC), summing to 29 min.", "r²SCAN single point, 38 runs: from 18 s (30 atoms, 9 k-points) to 57 s (30 atoms, 12 k-points) on 4 vCPUs, summing to 20 min.", "r²SCAN DFPT permittivity and Born charges with their ground state (10 atoms, 80 k-points, further k-points of its own for the field's response): 56 s on 16 vCPUs (AMD EPYC).", "phono3py and FourPhonon, phonon Boltzmann transport with three-phonon scattering and randomly sampled four-phonon processes, after a fit of force constants to given forces (10 atoms, 990 three-phonon q-points): 7.0 min on 16 vCPUs (AMD EPYC).", "Together these used 11 vCPU-hours."]}}